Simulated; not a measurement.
{"formula": "Zr2InN", "space_group": "P6_3/mmc", "property": "dilute substitutional solute", "of": {"solute": "Si"}, "method": {"name": "r²SCAN supercell, relaxed in a fixed cell and corrected for its strain", "program": "dft", "known_error": "In pure non-magnetic metals, plain r²SCAN missed 22 measured heats of solution by 0.13 eV on average and up to 0.5, 32 changes of volume by 0.6 Å³ and up to 3.8, with transition metals' the worst, and 18 bindings with a vacancy by 0.07 eV and up to 0.2, and all three heats at saturation were 0.3 to 0.7 eV too high; no compound was checked."}, "notes": ["One atom of Si took the place of one of In or N or Zr in a supercell of 72 atoms that repeats every 9.9 Å, and the atoms were relaxed in the fixed cell. Each of three unlike sites was calculated."], "values": {"replaces": "In", "heat_of_solution_from_its_element_eV": -0.14, "chemical_potential_of_the_replaced_atom_for_that_heat_from_its_element_eV": -0.57, "heat_of_solution_at_saturation_eV": 1.41, "change_of_volume_Å3_per_solute_atom": -7.4}, "structure": {"cell": {"a": 3.29, "c": 14.915}, "sites": [["Zr", "4f", "1/3", "2/3", 0.5839], ["In", "2c", "1/3", "2/3", 0.25], ["N", "2a", 0, 0, 0]], "relaxed_in": "r²SCAN", "starting_structure": "a calculated one from the Materials Project"}, "ground_state": {"method": "r²SCAN", "program": "dft", "energy_above_hull_meV_per_atom": 0, "magnetic_order": "none"}, "notes_on_the_results": {"notes": ["Its heat of solution on In is −0.14 eV, counted from Si (space group Fd-3m), so dissolving it gives off heat. That is for the growth of the host that favours the solute most, with a chemical potential, counted from the element at 0 K, of −0.57 eV for In, in equilibrium with solid InZr₄N₃ from OQMD and solid Zr₃InN (structure by analogy). The heat would be 0.28 eV on N and 3.11 eV on Zr, in the growth that favours each. So those differences needn't be site preferences. The Si prefers the site of In to that of N by 0.53 eV where the host is grown poorest in In or Zr, and the site of In to that of N by 0.31 eV where it is poorest in N. At saturation the heat on In is 1.41 eV, with chemical potentials, counted from the elements at 0 K, of −1.24 eV for Si and −0.26 eV for In, in equilibrium with solid InZr₄N₃ from OQMD and solid ZrSi from the Materials Project. That heat depends on how stable solid InZr₄N₃ really is, for which only a predicted structure was used. The higher the heat at saturation, the less dissolves.", "With the Si on In, relaxing moves the nearest atoms: 6 Zr by 0.08 Å inwards; 6 In by under 0.01 Å. The Si stays on the site, and as nearest neighbours has 6 Zr at 3.04 Å and 6 In at 3.29 Å. By the cell's stress and the host's bulk modulus, each atom of Si would shrink the crystal by 7.4 Å³, or 43% of a mean atom's volume. For the fixed cell's strain, 0.01 eV has been taken off its energy there. This state has no moments, and no run started with one on the solute.", "On N the Si would change the volume by +17.5 Å³, and has 6 Zr at 2.46 Å. On Zr it would change the volume by +2.3 Å³, ends 0.77 Å off the site, and has 3 In at 2.72 Å and 3 N at 2.99 Å.", "No site between the atoms was calculated. Each cell was relaxed again after the Si had been pushed 0.3 Å off its place, so that no symmetry could hold it. That gained no more than 0.02 eV. A lower form may still have been missed. Zero-point motion and the entropy of vibrations are left out."]}, "run_times": {"this_property": ["Choice of a supercell: 2 s on 16 vCPUs (AMD EPYC).", "r²SCAN single point, 3 runs (8 atoms, 1,296 k-points): 12 to 18 s each on 4 vCPUs (AMD EPYC), summing to 43 s.", "r²SCAN single point, 6 runs (72 atoms): from 48 s (18 k-points, spin-polarised) to 2.1 min (144 k-points) on 16 vCPUs (AMD EPYC), summing to 9.2 min.", "r²SCAN relaxation in a fixed cell, 9 runs (72 atoms, 18 k-points): from 31 s (4 steps) to 2.8 min (7 steps) on 16 vCPUs (AMD EPYC), summing to 12 min.", "Together these used 5.6 vCPU-hours.", "Its runs, timed or not, include those on the perfect crystal, but not any shared ones behind its elements' energies and its competing phases."]}}